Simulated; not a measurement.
{"material": "amorphous Ca₀.₇Ti₀.₃O₀.₇₉N₀.₃₄ on GaN", "family": "amorphous insulators on GaN and silicon carbide", "design": {"channel": "GaN", "host": "Ca", "guest": "Ti", "share": 0.3, "nitrogen": 0.3}, "what": "one cell of amorphous Ca₀.₇Ti₀.₃O₀.₇₉N₀.₃₄", "formula": "Ca37Ti16N18O42", "method": "Quenched from the melt with the learned potential PET-MAD, which also gave the vibrations, and relaxed with its cell in r²SCAN (our DFT code). The gap with vibrations is from one snapshot, so its difference from the gap at rest is noisy. A gap is at Γ. It passes over one filled level for every 20 anions, and up to as many empty ones that are spread over fewer than ten atoms. The optical permittivity is from r²SCAN in VASP.", "check_against_measurements": {"summary": "Barriers for holes were compared with 18 photoemission values from three groups, mostly of simple oxides on GaN. A change of insulator within one group's values was 0.63 eV off, against 1.03 eV for predicting no change, but among the metal oxides alone it was hardly better than predicting no change. Barriers for electrons failed the same check (1.6 eV off, no better than no change), and oxynitrides, the interface's own dipole and the other properties are unchecked.", "properties": {"barrier for holes": {"bar": "missed, with an error in a change of 0.63 eV, where 0.5 was allowed and predicting no change gives 1.03", "least_change_taken_as_resolved": "0.65 eV"}}, "failed": {"barrier for electrons": "an error in a change of 1.63 eV, against a bar of 0.50 and 1.60 for predicting no change"}}, "known_limit": "Against 12 measured cases on GaN and SiC, ten of this method's conduction edges were within about 0.8 eV, as often high as low. MgO's was about 3 eV too low, and that of an oxide of Al and Ti 1.5 eV too high. So a change in the barrier for electrons between insulators was no better than predicting none.", "caveats": ["By our own rule, a cell is partly crystallised if its cations' strongest Bragg peak is over half a perfect crystal's. Glassy ones have 0.15 to 0.4 of it, and some lie between.", "The hybrid's gaps of these glasses can miss those of real films by about 2 eV either way. Silica's is 9.9 eV against a measured 8.9 (Afanas'ev and Stesmans, 2000), and MgO's barriers on GaN are 2.3 eV for holes and 0.1 for electrons, against a measured 1.2 and 2.8 (Supardan and colleagues, 2019)."], "quench_ps": 14.1, "partly_crystallised": false, "density_g_cm3": 2.971, "optical_permittivity_zz": 3.867, "gap_ev": {"r2scan": 2.704, "hse06": 3.493, "dielectric_dependent_pbe0": 4.289, "dielectric_dependent_pbe0_with_vibrations": 4.167}, "cations": {"Ca": {"anions_around": 5.243, "median_bond_angstrom": 2.382}, "Ti": {"anions_around": 4.188, "median_bond_angstrom": 1.876}}, "largest_force_left_ev_angstrom": 0.03, "structure_from_learned_potential": {"lattice_angstrom": [[12.16, 0.0, 0.0], [0.0, 12.16, 0.0], [0.0, 0.0, 12.16]], "sites_fractional": [["O", 0.9045, 0.0875, 0.4637], ["O", 0.3641, 0.4328, 0.2927], ["Ti", 0.1753, 0.6424, 0.5328], ["N", 0.199, 0.9445, 0.8054], ["Ca", 0.8823, 0.3978, 0.0031], ["Ca", 0.7776, 0.9711, 0.5302], ["Ca", 0.8277, 0.2533, 0.5178], ["Ca", 0.46, 0.5787, 0.3171], ["N", 0.9985, 0.5031, 0.1556], ["Ti", 0.1721, 0.0923, 0.8287], ["N", 0.0633, 0.6135, 0.4302], ["Ca", 0.5093, 0.4008, 0.547], ["Ti", 0.1716, 0.9936, 0.394], ["N", 0.7135, 0.3968, 0.1239], ["O", 0.1756, 0.1088, 0.2975], ["Ca", 0.5534, 0.9522, 0.3073], ["Ca", 0.0555, 0.3721, 0.7087], ["O", 0.7496, 0.6392, 0.0987], ["O", 0.9702, 0.7766, 0.172], ["Ca", 0.7489, 0.2207, 0.1946], ["O", 0.8245, 0.1596, 0.9173], ["Ca", 0.6141, 0.7206, 0.1944], ["Ti", 0.3496, 0.4145, 0.7922], ["Ca", 0.205, 0.529, 0.3088], ["O", 0.6653, 0.9038, 0.9167], ["O", 0.4688, 0.7748, 0.311], ["Ca", 0.1736, 0.6159, 0.795], ["Ti", 0.1131, 0.8161, 0.2288], ["O", 0.3584, 0.2197, 0.1324], ["O", 0.9669, 0.3857, 0.5376], ["O", 0.1404, 0.774, 0.5919], ["N", 0.7663, 0.7298, 0.7995], ["O", 0.8848, 0.6503, 0.6139], ["Ca", 0.3435, 0.808, 0.1637], ["O", 0.2203, 0.4482, 0.0797], ["N", 0.4291, 0.2296, 0.4574], ["N", 0.0376, 0.1711, 0.7802], ["O", 0.9995, 0.715, 0.847], ["O", 0.8254, 0.1403, 0.6766], ["Ca", 0.7127, 0.4313, 0.3283], ["Ca", 0.2073, 0.2918, 0.9565], ["Ca", 0.3285, 0.1751, 0.6129], ["Ti", 0.885, 0.2243, 0.7941], ["Ti", 0.5534, 0.931, 0.0539], ["O", 0.2561, 0.7008, 0.9378], ["O", 0.3731, 0.5599, 0.7681], ["O", 0.04, 0.917, 0.3449], ["O", 0.9117, 0.8862, 0.6636], ["Ca", 0.9787, 0.8001, 0.4855], ["O", 0.8478, 0.5379, 0.4104], ["Ca", 0.3457, 0.8507, 0.8905], ["Ca", 0.0817, 0.8668, 0.9395], ["Ti", 0.5604, 0.1866, 0.4225], ["O", 0.579, 0.1535, 0.2683], ["N", 0.8763, 0.3762, 0.7945], ["O", 0.201, 0.42, 0.8153], ["O", 0.4195, 0.3302, 0.6885], ["Ca", 0.458, 0.6259, 0.9319], ["Ca", 0.4604, 0.6608, 0.6389], ["O", 0.593, 0.0367, 0.4806], ["Ca", 0.9837, 0.1531, 0.3092], ["Ca", 0.2933, 0.2624, 0.3192], ["O", 0.6065, 0.5553, 0.6069], ["Ca", 0.7258, 0.6565, 0.4838], ["O", 0.8736, 0.0825, 0.1726], ["N", 0.1034, 0.5474, 0.6302], ["O", 0.2056, 0.6863, 0.215], ["Ca", 0.0088, 0.0622, 0.6167], ["O", 0.4748, 0.7996, 0.0274], ["N", 0.5614, 0.0968, 0.0127], ["N", 0.6507, 0.9131, 0.6753], ["Ca", 0.7304, 0.5257, 0.7579], ["Ca", 0.9685, 0.4135, 0.348], ["O", 0.4034, 0.3647, 0.9212], ["O", 0.6307, 0.5252, 0.9141], ["Ca", 0.7585, 0.0314, 0.0319], ["O", 0.1635, 0.101, 0.9785], ["N", 0.1854, 0.0489, 0.5347], ["O", 0.6468, 0.3047, 0.4662], ["Ti", 0.3648, 0.7872, 0.4236], ["Ca", 0.3992, 0.4066, 0.1116], ["Ca", 0.8258, 0.7696, 0.9862], ["Ti", 0.9744, 0.54, 0.5403], ["Ca", 0.9832, 0.1147, 0.0147], ["Ca", 0.8632, 0.9133, 0.2578], ["Ca", 0.1387, 0.618, 0.0612], ["N", 0.0304, 0.2905, 0.0498], ["O", 0.4522, 0.0543, 0.6921], ["N", 0.437, 0.9897, 0.1575], ["Ti", 0.5286, 0.9655, 0.6053], ["Ca", 0.4701, 0.1888, 0.8508], ["O", 0.1265, 0.3454, 0.2926], ["N", 0.2601, 0.8701, 0.3549], ["Ca", 0.8851, 0.6269, 0.2375], ["N", 0.6641, 0.9037, 0.1552], ["N", 0.1707, 0.8855, 0.1148], ["O", 0.846, 0.2857, 0.3303], ["Ti", 0.9025, 0.7469, 0.7336], ["Ca", 0.812, 0.9924, 0.7968], ["Ti", 0.6544, 0.5198, 0.0627], ["O", 0.4948, 0.7622, 0.7941], ["O", 0.9057, 0.9347, 0.9516], ["Ti", 0.0932, 0.3862, 0.1444], ["Ca", 0.2542, 0.9081, 0.6333], ["O", 0.803, 0.8255, 0.4143], ["O", 0.4317, 0.8516, 0.5541], ["Ca", 0.245, 0.0576, 0.1351], ["Ti", 0.6361, 0.818, 0.7964], ["Ti", 0.4852, 0.1325, 0.1388], ["O", 0.2895, 0.1856, 0.8056], ["O", 0.5121, 0.5658, 0.1165], ["O", 0.6356, 0.5957, 0.3344], ["N", 0.3294, 0.6428, 0.4701]]}, "structure_after_r2scan": {"lattice_angstrom": [[11.957, 0.116, -0.377], [0.116, 12.259, 0.102], [-0.377, 0.102, 12.112]], "sites_fractional": [["O", 0.8972, 0.0831, 0.4734], ["O", 0.3858, 0.4283, 0.3017], ["Ti", 0.1841, 0.6358, 0.5318], ["N", 0.1958, 0.9556, 0.7963], ["Ca", 0.8767, 0.3831, 0.0049], ["Ca", 0.7755, 0.9664, 0.5334], ["Ca", 0.8269, 0.2516, 0.5235], ["Ca", 0.4697, 0.582, 0.3112], ["N", 0.9948, 0.5053, 0.1441], ["Ti", 0.1761, 0.0997, 0.8313], ["N", 0.0609, 0.6284, 0.4287], ["Ca", 0.4927, 0.3987, 0.5358], ["Ti", 0.1669, 0.995, 0.3921], ["N", 0.7083, 0.3947, 0.1253], ["O", 0.1706, 0.1137, 0.2976], ["Ca", 0.5474, 0.947, 0.3074], ["Ca", 0.0536, 0.3731, 0.7141], ["O", 0.7492, 0.6401, 0.0957], ["O", 0.9592, 0.7774, 0.1749], ["Ca", 0.7349, 0.2165, 0.1944], ["O", 0.8324, 0.1639, 0.9234], ["Ca", 0.6127, 0.724, 0.1826], ["Ti", 0.3447, 0.4224, 0.793], ["Ca", 0.2151, 0.5353, 0.3094], ["O", 0.6584, 0.9106, 0.9163], ["O", 0.4628, 0.7727, 0.2984], ["Ca", 0.1778, 0.6344, 0.7829], ["Ti", 0.1088, 0.8172, 0.2291], ["O", 0.3513, 0.224, 0.1261], ["O", 0.968, 0.3854, 0.5388], ["O", 0.1672, 0.7566, 0.6164], ["N", 0.768, 0.7282, 0.8035], ["O", 0.8934, 0.6458, 0.6174], ["Ca", 0.3342, 0.8018, 0.1387], ["O", 0.2239, 0.4532, 0.0859], ["N", 0.4224, 0.2199, 0.4645], ["N", 0.0404, 0.1798, 0.7749], ["O", 0.0068, 0.7108, 0.8553], ["O", 0.8177, 0.1372, 0.6812], ["Ca", 0.7106, 0.4287, 0.3294], ["Ca", 0.2144, 0.2924, 0.9672], ["Ca", 0.3212, 0.174, 0.6177], ["Ti", 0.8838, 0.2232, 0.7951], ["Ti", 0.5553, 0.9363, 0.0527], ["O", 0.2609, 0.7211, 0.9411], ["O", 0.3674, 0.5671, 0.7667], ["O", 0.0327, 0.9213, 0.3455], ["O", 0.9149, 0.8801, 0.6695], ["Ca", 0.9855, 0.8043, 0.4932], ["O", 0.8549, 0.5325, 0.409], ["Ca", 0.3567, 0.8655, 0.8785], ["Ca", 0.0898, 0.8723, 0.9303], ["Ti", 0.5556, 0.1828, 0.4265], ["O", 0.5674, 0.1534, 0.272], ["N", 0.8678, 0.3727, 0.7926], ["O", 0.1984, 0.4282, 0.8262], ["O", 0.4095, 0.3378, 0.6879], ["Ca", 0.4548, 0.6328, 0.9288], ["Ca", 0.461, 0.6568, 0.6354], ["O", 0.5905, 0.0326, 0.4796], ["Ca", 0.9723, 0.1404, 0.3206], ["Ca", 0.2956, 0.2635, 0.3151], ["O", 0.6047, 0.5512, 0.5974], ["Ca", 0.7295, 0.6545, 0.481], ["O", 0.8667, 0.0812, 0.1761], ["N", 0.1191, 0.5345, 0.6208], ["O", 0.202, 0.6889, 0.2058], ["Ca", 0.0126, 0.0551, 0.6269], ["O", 0.4825, 0.8031, 0.0251], ["N", 0.5644, 0.1061, 0.0182], ["N", 0.6522, 0.9109, 0.6777], ["Ca", 0.7259, 0.5209, 0.7567], ["Ca", 0.9708, 0.4009, 0.3504], ["O", 0.4106, 0.3741, 0.9242], ["O", 0.6294, 0.5273, 0.9104], ["Ca", 0.7613, 0.0318, 0.0269], ["O", 0.1656, 0.1006, 0.9793], ["N", 0.1784, 0.0436, 0.5333], ["O", 0.6402, 0.3024, 0.4666], ["Ti", 0.3645, 0.7798, 0.4122], ["Ca", 0.4081, 0.4087, 0.1155], ["Ca", 0.8476, 0.7629, 0.9959], ["Ti", 0.978, 0.5407, 0.5345], ["Ca", 0.9893, 0.1095, 0.0304], ["Ca", 0.8532, 0.9093, 0.2606], ["Ca", 0.1327, 0.617, 0.0482], ["N", 0.0386, 0.286, 0.062], ["O", 0.4311, 0.0282, 0.6818], ["N", 0.4312, 0.9896, 0.1476], ["Ti", 0.5252, 0.9581, 0.5987], ["Ca", 0.4794, 0.2104, 0.8611], ["O", 0.1391, 0.3636, 0.3018], ["N", 0.2522, 0.8694, 0.3542], ["Ca", 0.8892, 0.6234, 0.2415], ["N", 0.6638, 0.9084, 0.1613], ["N", 0.1549, 0.8929, 0.1171], ["O", 0.8423, 0.2801, 0.3337], ["Ti", 0.9019, 0.7415, 0.7381], ["Ca", 0.8114, 0.9882, 0.7958], ["Ti", 0.6548, 0.5217, 0.0606], ["O", 0.4919, 0.7654, 0.7879], ["O", 0.9086, 0.934, 0.9519], ["Ti", 0.0972, 0.3923, 0.1483], ["Ca", 0.2662, 0.9086, 0.6322], ["O", 0.8031, 0.8235, 0.4208], ["O", 0.4404, 0.8404, 0.5401], ["Ca", 0.2407, 0.056, 0.1427], ["Ti", 0.6352, 0.8186, 0.7997], ["Ti", 0.4781, 0.132, 0.1357], ["O", 0.2983, 0.1877, 0.8134], ["O", 0.5112, 0.5682, 0.1101], ["O", 0.6466, 0.6007, 0.3243], ["N", 0.3328, 0.6356, 0.4592]]}, "run_times": ["r²SCAN and HSE06 on the channel's crystal in our DFT code (4 atoms): 11 s on 16 vCPUs (Intel Xeon).", "melt, quench and vibrations of the glass with PET-MAD, 6 runs (113 atoms): 1,078 to 2,360 s each on 4 vCPUs (AMD EPYC, Intel Xeon).", "r²SCAN relaxation of the glass in our DFT code, 6 runs (113 atoms): 235 to 1,041 s each on 16 vCPUs (Intel Xeon).", "levels of the glass in our DFT code, once with HSE06 and twice with dielectric-dependent PBE0, 6 runs (113 atoms): 518 to 811 s each on 16 vCPUs (Intel Xeon).", "melt and quench of the insulator on the channel with PET-MAD, 10 runs (297 atoms): 573 to 1,589 s each on 16 vCPUs (AMD EPYC, Intel Xeon).", "r²SCAN relaxation of the stack in our DFT code, 10 runs (387 atoms): 512 to 1,452 s each on 16 vCPUs (Intel Xeon)."]}